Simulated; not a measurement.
{"material": "amorphous SiO₂/largely crystalline HfO₂ with an oxide layer of Ba", "family": "dipole layers between amorphous silica and largely crystalline hafnia", "design": {"dopant": "Ba", "codopant": null, "share": 50}, "added_cations_1e14_per_cm2": {"Ba": 7.26}, "method": "Learned potentials made this structure. NEP89 quenched the two films, and PET-MAD relaxed them, and then, with every mass set to 25 u, melted the middle of the stack at 5000 K, held it at 3200 K for 4.5 ps, cooled it to 1400 K in 9 ps and then to 100 K, and relaxed it. r²SCAN at 500 eV (PAW, Γ point, dipole correction) then relaxed it for up to 12 steps, towards 0.12 eV/Å. Atoms tagged 0 stayed where the potentials put them, and those tagged 2 moved as one body. The undoped stacks' and crystalline oxides' values were calculated beforehand in the DFT code, with the same PAW files. A threshold shift is the vacuum step of a blank, which is the same stack with a layer of HfO₂, less this stack's.", "check_against_measurements": "This method missed its check: for six elements, differences between mean shifts were 0.32 V off, where 0.25 was allowed and predicting no change gives 0.44. That supports a large change's direction, and not its size. The other quantities are unchecked. No measured shift was compared for Ba.", "limits": "There is no silicon channel, gate metal or fixed charge, and the layer was put at the interface by hand. The potentials have no explicit long-range electrostatics. PET-MAD's energies favour large dipoles more than r²SCAN's do, so it probably exaggerates differences between layers. The slab's free faces can set its gap. The melt's height is fixed by an assumed volume for each oxide, which the added thickness mostly repeats.", "note": "This is one small glass. Its step scatters from glass to glass by 0.6 to 1.2 V, depending on the layer, so only the mean of many is a prediction. A state's shares are as the DFT code divides it among the atoms, and another division would give other shares.", "zero_of_the_shifts": "The blank only adds HfO₂ to HfO₂, which should shift nothing, yet its vacuum step lies 0.26 ± 0.05 V from that of the stack with no layer, for an unknown cause. So the zero of these shifts is unsure by about that much, and those from the blank were mostly more negative than the measured ones.", "threshold_shift_of_all_cells_V": {"mean": -1.329, "standard_error": 0.079, "cells": 126, "mean_from_the_stack_with_no_layer": -1.066}, "r2SCAN": {"vacuum_step_hafnia_less_silica_eV": 2.717, "slab_gap_eV": 1.268, "highest_filled_state_shares": {"O": 0.94, "Si": 0.0, "Hf": 0.03, "Ba": 0.03}, "lowest_empty_state_shares": {"O": 0.63, "Si": 0.34, "Hf": 0.0, "Ba": 0.03}, "threshold_shift_V": -4.276, "largest_force_left_eV_per_angstrom": 0.063, "dopants": {"Ba": {"effective_coordination_number": 5.52, "oxygen_bond_angstrom": 2.682, "share_of_its_oxygens_on_Si": 0.39, "share_of_its_oxygens_on_Hf": 0.65}}, "Si_O_Si_bridges": 45, "oxygens_on_one_Si": 6, "O_O_bonds": 0}, "structure_from_the_learned_potentials": {"cell_angstrom": [10.5, 10.5, 30.0], "elements": "O O Si O O O O Si Si O O Si O O O Si O O Si Si Si O O Si O O O Si O O Si Si O O O O O Si Si O O O Si Si O O Si O O Si O O O O O O O O O Si O Si Si O O O O Si Si O O Si O Hf O Hf O Hf Hf O O Hf Hf O O O O Hf O O O O O O O Hf O Hf O Hf O Hf O O Hf O O Hf O O O Hf O Hf O O O O O Hf O O O Hf O O O O Hf Hf O Hf Hf Hf O O O Hf O O O O O Hf O Ba O Ba Ba O O Ba Ba Ba Ba O O Ba O O", "tags": "0111010001010011100100100000110011000100101011101110101000011010111101111122111211212222112221121111121221112222222211111211121212211212222112221111111111111111", "positions_angstrom": [[2.293, 9.936, 7.367], [7.161, 0.257, 10.697], [3.508, 6.586, 11.524], [2.782, 5.243, 10.983], [10.026, 10.475, 7.572], [8.342, 5.27, 12.155], [7.614, 9.796, 6.264], [3.198, 8.731, 6.773], [0.568, 2.601, 8.84], [1.734, 2.606, 12.019], [9.346, 1.275, 5.476], [3.96, 10.41, 11.846], [1.461, 1.271, 8.848], [9.196, 4.045, 5.607], [3.982, 1.317, 12.708], [5.931, 6.376, 9.966], [9.869, 3.288, 12.681], [6.15, 9.936, 8.419], [1.002, 10.329, 8.267], [7.106, 6.283, 12.078], [3.392, 6.002, 7.649], [3.493, 7.612, 7.926], [4.692, 5.387, 15.385], [0.441, 7.893, 5.973], [5.853, 1.203, 6.458], [0.282, 7.858, 7.614], [1.754, 5.787, 7.716], [6.083, 5.442, 6.915], [7.211, 7.216, 10.607], [4.504, 0.245, 10.332], [0.398, 6.431, 8.425], [9.341, 2.633, 6.396], [5.998, 5.299, 11.21], [3.848, 2.985, 10.661], [2.081, 8.043, 5.701], [0.166, 2.857, 7.298], [4.703, 9.292, 6.291], [3.033, 4.119, 9.863], [6.062, 10.117, 6.803], [10.09, 9.16, 5.391], [3.953, 3.715, 13.33], [6.029, 2.026, 8.918], [0.667, 7.104, 11.526], [9.2, 10.286, 6.167], [0.68, 9.587, 9.695], [1.597, 3.758, 9.267], [0.823, 9.922, 11.32], [9.614, 5.577, 7.829], [10.427, 0.686, 11.855], [3.358, 2.716, 12.207], [10.094, 2.553, 10.139], [6.267, 6.156, 8.358], [4.012, 6.349, 13.037], [4.55, 5.86, 6.448], [10.474, 8.588, 11.857], [10.116, 6.56, 5.461], [7.469, 5.895, 6.141], [5.995, 3.833, 6.919], [8.076, 2.392, 7.376], [5.96, 0.565, 9.7], [4.792, 9.36, 12.659], [9.087, 5.544, 6.252], [0.168, 2.328, 11.683], [3.85, 4.76, 8.619], [9.387, 5.065, 14.621], [2.212, 7.557, 11.567], [4.521, 7.121, 10.347], [9.613, 4.879, 13.082], [6.465, 2.39, 7.401], [6.898, 7.239, 13.304], [0.231, 6.709, 9.98], [3.639, 5.133, 14.14], [8.34, 7.217, 19.291], [8.141, 0.448, 20.421], [4.586, 0.425, 22.599], [8.078, 1.687, 24.178], [6.162, 6.969, 20.598], [4.6, 5.729, 20.497], [6.325, 3.013, 19.16], [6.324, 2.838, 24.607], [6.073, 0.03, 15.715], [6.545, 8.33, 19.128], [9.824, 4.273, 23.076], [7.702, 9.891, 18.503], [4.586, 5.675, 22.594], [9.831, 0.397, 24.552], [1.075, 0.431, 22.595], [4.58, 6.935, 24.175], [6.312, 1.608, 20.62], [9.819, 3.252, 17.163], [9.834, 8.088, 24.605], [8.082, 8.403, 22.792], [4.583, 8.402, 22.787], [6.496, 9.608, 20.905], [6.281, 4.36, 20.952], [4.579, 1.687, 24.178], [3.037, 4.456, 20.897], [3.004, 8.967, 18.101], [9.846, 1.7, 20.603], [4.114, 5.91, 17.388], [4.722, 9.669, 18.937], [1.076, 1.688, 24.177], [1.102, 1.905, 18.823], [1.075, 3.155, 22.785], [1.078, 6.938, 24.172], [2.821, 9.689, 20.974], [2.752, 1.689, 20.7], [2.569, 3.275, 19.287], [6.335, 0.397, 24.55], [4.578, 3.149, 22.783], [2.828, 5.645, 24.537], [9.831, 9.525, 23.079], [8.074, 5.681, 22.595], [2.827, 4.268, 23.073], [8.076, 3.154, 22.787], [1.07, 5.678, 22.592], [2.812, 7.357, 16.823], [5.19, 4.811, 18.765], [7.955, 4.386, 18.894], [7.436, 0.753, 16.961], [1.27, 9.603, 18.797], [2.828, 8.085, 24.603], [4.437, 2.121, 18.904], [4.479, 0.576, 20.459], [9.588, 4.644, 20.916], [6.329, 5.646, 24.551], [3.451, 6.868, 19.276], [6.328, 8.087, 24.609], [9.819, 3.253, 19.17], [6.334, 9.521, 23.081], [8.086, 0.43, 22.596], [1.07, 0.443, 20.425], [7.893, 5.675, 20.456], [6.327, 4.272, 23.078], [6.458, 2.595, 17.028], [9.826, 2.839, 24.605], [2.828, 0.396, 24.546], [8.08, 6.935, 24.179], [2.827, 2.837, 24.603], [5.703, 7.304, 17.516], [9.836, 9.682, 20.94], [1.081, 8.405, 22.781], [9.825, 5.647, 24.547], [2.832, 9.521, 23.078], [3.023, 4.151, 17.438], [0.549, 0.918, 16.58], [8.804, 0.452, 15.639], [7.447, 10.065, 13.485], [0.722, 5.326, 16.516], [3.01, 10.176, 16.562], [0.265, 5.914, 12.485], [8.505, 9.019, 9.508], [4.652, 8.381, 15.014], [0.794, 6.946, 20.34], [7.55, 4.873, 16.362], [8.078, 1.816, 18.83], [0.932, 4.519, 19.097], [4.212, 1.953, 16.086], [2.34, 10.142, 11.703], [2.143, 5.096, 14.576]]}, "structure_after_r2SCAN": {"cell_angstrom": [10.5, 10.5, 30.0], "elements": "O O Si O O O O Si Si O O Si O O O Si O O Si Si Si O O Si O O O Si O O Si Si O O O O O Si Si O O O Si Si O O Si O O Si O O O O O O O O O Si O Si Si O O O O Si Si O O Si O Hf O Hf O Hf Hf O O Hf Hf O O O O Hf O O O O O O O Hf O Hf O Hf O Hf O O Hf O O Hf O O O Hf O Hf O O O O O Hf O O O Hf O O O O Hf Hf O Hf Hf Hf O O O Hf O O O O O Hf O Ba O Ba Ba O O Ba Ba Ba Ba O O Ba O O", "tags": "0111010001010011100100100000110011000100101011101110101000011010111101111122111211212222112221121111121221112222222211111211121212211212222112221111111111111111", "positions_angstrom": [[2.293, 9.936, 7.367], [7.109, 0.244, 10.694], [3.494, 6.524, 11.537], [2.77, 5.192, 10.948], [10.026, 10.475, 7.572], [8.381, 5.074, 11.924], [7.614, 9.796, 6.264], [3.198, 8.731, 6.773], [0.568, 2.601, 8.84], [1.748, 2.421, 11.903], [9.346, 1.275, 5.476], [3.936, 10.221, 11.761], [1.461, 1.271, 8.848], [9.196, 4.045, 5.607], [4.008, 1.135, 12.59], [5.906, 6.341, 9.958], [9.925, 3.192, 12.663], [6.15, 9.936, 8.419], [1.002, 10.329, 8.267], [7.124, 6.058, 12.0], [3.392, 6.002, 7.649], [3.493, 7.612, 7.926], [4.561, 5.002, 15.256], [0.441, 7.893, 5.973], [5.853, 1.203, 6.458], [0.282, 7.858, 7.614], [1.754, 5.787, 7.716], [6.083, 5.442, 6.915], [7.192, 7.148, 10.612], [4.46, 0.14, 10.246], [0.398, 6.431, 8.425], [9.341, 2.633, 6.396], [5.994, 5.165, 11.081], [3.814, 2.867, 10.524], [2.081, 8.043, 5.701], [0.166, 2.857, 7.298], [4.703, 9.292, 6.291], [3.026, 4.081, 9.84], [6.062, 10.117, 6.803], [10.09, 9.16, 5.391], [4.008, 3.546, 13.115], [6.029, 2.026, 8.918], [0.647, 7.031, 11.538], [9.2, 10.286, 6.167], [0.674, 9.537, 9.65], [1.579, 3.768, 9.236], [0.796, 9.841, 11.282], [9.614, 5.577, 7.829], [10.386, 0.601, 11.764], [3.374, 2.526, 12.073], [10.068, 2.522, 10.104], [6.267, 6.156, 8.358], [3.985, 6.175, 13.013], [4.55, 5.86, 6.448], [10.445, 8.519, 11.812], [10.116, 6.56, 5.461], [7.469, 5.895, 6.141], [5.995, 3.833, 6.919], [8.076, 2.392, 7.376], [5.922, 0.555, 9.694], [4.682, 9.076, 12.508], [9.087, 5.544, 6.252], [0.163, 2.234, 11.638], [3.85, 4.76, 8.619], [9.172, 4.967, 14.499], [2.188, 7.479, 11.59], [4.49, 7.053, 10.33], [9.563, 4.77, 13.008], [6.465, 2.39, 7.401], [6.882, 6.917, 13.275], [0.233, 6.666, 9.973], [3.546, 4.861, 14.0], [8.118, 6.63, 19.04], [7.905, -0.139, 20.193], [4.324, -0.212, 22.334], [7.816, 1.05, 23.913], [5.92, 6.38, 20.332], [4.354, 5.152, 20.282], [6.066, 2.454, 18.95], [6.062, 2.201, 24.342], [5.913, -0.405, 15.529], [6.346, 7.776, 18.911], [9.562, 3.636, 22.811], [7.489, 9.343, 18.234], [4.323, 5.038, 22.329], [9.569, -0.241, 24.288], [0.812, -0.207, 22.33], [4.318, 6.297, 23.91], [6.049, 1.012, 20.368], [9.539, 2.71, 16.901], [9.572, 7.451, 24.34], [7.819, 7.766, 22.527], [4.321, 7.765, 22.522], [6.278, 9.0, 20.644], [6.023, 3.768, 20.694], [4.317, 1.05, 23.913], [2.791, 3.857, 20.626], [2.736, 8.377, 18.046], [9.599, 1.117, 20.36], [3.866, 5.388, 17.22], [4.518, 9.095, 18.703], [0.814, 1.051, 23.912], [0.836, 1.353, 18.582], [0.813, 2.517, 22.521], [0.815, 6.301, 23.907], [2.563, 9.053, 20.621], [2.498, 1.089, 20.432], [2.324, 2.699, 19.04], [6.072, -0.24, 24.285], [4.316, 2.512, 22.518], [2.565, 5.008, 24.273], [9.569, 8.888, 22.814], [7.812, 5.043, 22.33], [2.564, 3.631, 22.808], [7.813, 2.516, 22.523], [0.807, 5.041, 22.327], [2.559, 6.838, 16.668], [4.919, 4.245, 18.533], [7.684, 3.827, 18.65], [7.298, 0.299, 16.779], [0.942, 9.065, 18.513], [2.566, 7.448, 24.339], [4.186, 1.561, 18.641], [4.232, -0.003, 20.213], [9.337, 4.042, 20.631], [6.067, 5.008, 24.286], [3.198, 6.333, 19.082], [6.066, 7.45, 24.344], [9.567, 2.685, 18.919], [6.072, 8.883, 22.816], [7.824, -0.207, 22.332], [0.792, -0.136, 20.18], [7.639, 5.094, 20.215], [6.065, 3.635, 22.813], [6.253, 2.102, 16.807], [9.564, 2.202, 24.34], [2.566, -0.241, 24.281], [7.818, 6.298, 23.914], [2.565, 2.2, 24.338], [5.489, 6.747, 17.3], [9.576, 9.077, 20.671], [0.818, 7.768, 22.516], [9.562, 5.009, 24.283], [2.569, 8.884, 22.814], [2.789, 3.601, 17.163], [0.405, 0.23, 16.428], [8.632, -0.065, 15.419], [7.297, 9.619, 13.449], [0.543, 4.762, 16.338], [2.829, 9.595, 16.461], [0.199, 5.861, 12.476], [8.478, 9.027, 9.601], [4.47, 8.025, 15.067], [0.489, 6.344, 20.117], [7.296, 4.467, 16.235], [7.837, 1.274, 18.625], [0.697, 3.956, 18.822], [4.014, 1.438, 15.981], [2.304, 10.049, 11.646], [2.019, 4.763, 14.286]]}, "run_times": ["melt and quench of 2 cells with the learned potential PET-MAD, 64 runs (160 atoms): 2,282 to 7,462 s each on 4 vCPUs (AMD EPYC, Intel Xeon).", "r²SCAN relaxation, 126 runs (160 atoms): 100 to 864 s each on 16 vCPUs (AMD EPYC, Intel Xeon).", "HSE06 single point, 4 runs (160 atoms): 441 to 710 s each on 16 vCPUs (AMD EPYC, Intel Xeon)."]}